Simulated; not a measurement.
{"formula": "Ba6SnNb4O18", "space_group": "R-3m", "property": "effective masses", "method": {"name": "r²SCAN without spin–orbit coupling or phonons, as the bare bands' conductivity masses, averaged over each edge's carriers at 300 K", "program": "The DFT code and BoltzTraP2 26.3.1", "known_error": "We have no test on bands as narrow as its holes', whose masses depend strongly on the functional, and whose real carriers often hop as small polarons, while in our tests the electrons' masses of 12 semiconductors were 8% off HSE06's."}, "notes": ["A carrier's mass is the harmonic mean over directions.", "The distance to the next band is the least at one k-point, among the states within 0.1 eV of the edge.", "The remaining notes are on the crystal's structure and ground state.", "In a wide-gap oxide of Ti, V, Nb, Ta, Mo or W, the gap in r²SCAN is typically 0 to 15% below the measured edge of absorption, by our tests."], "structure": {"cell": {"a": 5.816, "c": 42.607}, "sites": [["Ba", "6c", 0, 0, 0.086], ["Ba", "6c", 0, 0, 0.1864], ["Ba", "6c", 0, 0, 0.3614], ["Sn", "3a", 0, 0, 0], ["Nb", "6c", 0, 0, 0.2762], ["Nb", "6c", 0, 0, 0.4492], ["O", "18h", 0.1635, 0.8365, 0.6944], ["O", "18h", 0.1636, 0.8364, 0.2521], ["O", "18h", 0.1634, 0.8366, 0.5313]], "relaxed_in": "r²SCAN", "starting_structure": "a calculated one from the Materials Cloud three-dimensional crystals database, as copied in the data set Massive Atomic Diversity"}, "values": {"electron_mass_mₑ": 2.8, "electron_masses_by_direction_mₑ": {"in the ab plane": 1.9, "along c": 22}, "electron_density_of_states_mass_mₑ": 5.5, "effective_density_of_conduction_states_at_300_K_per_cm3": 3.2e+20, "conduction_bottom_at": "Γ", "distance_to_the_next_conduction_band_eV": 0.0, "hole_mass_mₑ": 4.8, "hole_masses_by_direction_mₑ": {"in the ab plane": 3.4, "along c": 22}, "hole_density_of_states_mass_mₑ": 8.0, "effective_density_of_valence_states_at_300_K_per_cm3": 5.6e+20, "valence_top_at": "Γ", "distance_to_the_next_valence_band_eV": 0.0}, "ground_state": {"method": "r²SCAN", "program": "dft", "energy_above_hull_meV_per_atom": 0, "magnetic_order": "none"}, "run_times": {"this_property": ["r²SCAN single point with band energies, 5 runs (29 atoms, 32 k-points): from 9 s (bands at 19 k-points) to 48 s (bands at 320 k-points) on 16 vCPUs (AMD EPYC), summing to 2.5 min.", "BoltzTraP2, band interpolation and Boltzmann transport (29 atoms, 17 bands, 382 irreducible k-points): 10 s on 4 vCPUs (AMD EPYC).", "Together these used 41 vCPU-minutes."]}}